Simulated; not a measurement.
{"formula": "Li3BN2", "space_group": "P2_1/c", "property": "point defect", "of": {"defect": "interstitial H"}, "method": {"name": "HSE06 supercell at one k-point, with the atoms held where r²SCAN left them after a search in PBEsol, and corrected for its size", "program": "VASP 6.6.1, with our DFT code for the band gap and the permittivities, and pydefect 0.10.1 for the correction", "known_error": "Hydrogen's levels were 0.09 eV from measured ones on average in eight semiconductors, though in wide gaps it came out deep where a shallow state is also seen."}, "notes": ["Charges from +1 to −1 were calculated, in a supercell of 96 atoms whose images lie 9.7 Å apart. There, at one mean-value k-point, away from Γ, VASP relaxed twelve defect structures with PBEsol, and then, with r²SCAN, the best at each charge that the defect held. A relaxation stops, often at its first step in the second functional, once it is predicted to gain under 4 meV more in the first or 8 meV in the second, and that gain is counted. One that runs out of steps may have up to 50 meV left. The size correction (after Kumagai and Oba) uses a static permittivity of 7.7 to 11.2 by axis.", "Only its likeliest places were calculated, so a lower one may have been missed. Only the nearest neighbours are listed, so longer bonds may be left out.", "The remaining notes are on the crystal's structure and ground state.", "The gap in r²SCAN is typically 20 to 30% too narrow, by our tests."], "caution": "Some of these results are doubtful; see the notes after them.", "values": {"host_band_gap_eV": 4.7, "stable_charges": [1, -1], "transition_levels": [{"charges": "+1/-1", "above_valence_band_eV": 2.68, "below_conduction_band_eV": 2.02}]}, "structure": {"cell": {"a": 5.105, "b": 7.039, "c": 6.722, "beta": 112.85}, "sites": [["Li", "4e", 0.2428, 0.2078, 0.3136], ["Li", "4e", 0.2487, 0.5126, 0.1247], ["Li", "4e", 0.2503, 0.5167, 0.5012], ["B", "4e", 0.2851, 0.6803, 0.8239], ["N", "4e", 0.0652, 0.5618, 0.7813], ["N", "4e", 0.4938, 0.2032, 0.1338]], "relaxed_in": "r²SCAN", "starting_structure": "a calculated one from the Materials Project"}, "ground_state": {"method": "r²SCAN", "program": "our DFT code", "energy_above_hull_meV_per_atom": 0, "magnetic_order": "none"}, "notes_on_the_results": {"notes": ["VASP then ran HSE06 on three of the defect's structures and on the perfect cell, with the atoms held. Those are the states that were stable in r²SCAN or might become so, and the hybrid hasn't tested any other charge. The valence-band top is the perfect cell's highest level, moved by r²SCAN's step from its k-point to the true top, and the gap of 4.7 eV is HSE06's by our DFT code.", "As the Fermi level rises through the gap, the defect's charge goes from +1 to −1. (+1/−1) lies 2.68 eV above the valence-band top and 2.02 eV below the conduction-band bottom. It takes more than one electron at once (negative U), and there the charge 0 lies 0.83 eV higher.", "Counting from the valence-band top, the study from r²SCAN's energies, in the same gap, has (+1/−1) at 2.68 eV.", "At a charge of +1, it has 1 N at 1.02 Å. At a charge of −1, it has 1 B at 1.33 Å and 2 Li at 1.81 Å.", "HSE06 often makes so wide a gap too narrow, by a few tenths of an eV or, in the widest, by over 2 eV, so levels may lie further from one edge or both than is given, and one just inside the true gap may be missed."]}, "run_times": {"this_property": ["Our DFT code, r²SCAN single point (24 atoms, 48 k-points): 10 s on 4 vCPUs (Intel Xeon).", "Our DFT code, HSE06 single point with band energies (24 atoms, 24 k-points, bands at 3 k-points): 40 s on 16 vCPUs (AMD EPYC).", "Our DFT code, r²SCAN single point with band energies (24 atoms, 90 k-points, bands at 4 k-points): 18 s on 4 vCPUs (AMD EPYC).", "Our DFT code, r²SCAN DFPT Γ-point phonons, permittivity and Born charges with their ground state (24 atoms, 48 k-points, further k-points of its own for the field's response): 36 s on 16 vCPUs (AMD EPYC).", "pydefect, finite-size charge corrections, 14 runs: 2 to 3 s each on 4 vCPUs, summing to 31 s.", "Its runs, timed or not, include those on the perfect crystal, and the semilocal search for the defect's structures."]}}